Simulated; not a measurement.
{"formula": "EuIrIn4", "space_group": "Cmcm", "property": "Bader charges", "method": {"name": "r²SCAN, with Bader's analysis of the density", "program": "our DFT code", "known_error": "In our tests on over 100 crystals, our DFT code's and VASP's mean charges of an element differed by 0.01 e in the median, and by about 0.3 e at most, in perchlorates, where our DFT code's match a calculation with all the electrons."}, "notes": ["Sites are numbered by element in the order of the structure's list, and are given only where an element's atoms differ by 0.05 e or more.", "A Bader charge is not an oxidation state: in a salt it's usually smaller, and in an alloy it also counts how the atoms share the space.", "Our own script averages the atoms' charges, and gives any maximum of the density on a bond between two like atoms of a non-metal or metalloid to those atoms.", "Electrons between the atoms, as in an electride, count as an atom's unless the density has a maximum there.", "The values leave out spin–orbit coupling.", "The remaining notes are on the crystal's structure and ground state.", "A real form can lie above another if it is made at high pressure or temperature. DFT can also misrank two forms, as r²SCAN puts rutile above anatase, and hcp Co above bcc.", "r²SCAN puts Eu's filled 4f levels too high, which narrows the gap of a compound of divalent Eu or closes it, and its volume can be 5% too small.", "r²SCAN can choose the wrong magnetic order in a metal."], "caution": "The crystal's structure or ground state is in some doubt; see the notes after the results.", "values": {"mean_charges_e": {"Eu": 1.3, "Ir": -1.48, "In": 0.05}, "charges_of_unlike_sites_e": {"In1": -0.34, "In2": -0.01, "In3": 0.27}, "mean_basin_volumes_Å3": {"Eu": 21.2, "Ir": 25.2, "In": 23.9}}, "structure": {"cell": {"a": 4.493, "b": 17.055, "c": 7.422}, "sites": [["Eu", "4c", 0, 0.3744, 0.25], ["Ir", "4c", 0, 0.7253, 0.25], ["In", "4a", 0, 0, 0], ["In", "4c", 0, 0.5693, 0.25], ["In", "8f", 0, 0.1853, 0.0483]], "relaxed_in": "r²SCAN", "starting_structure": "a measured one from the Crystallography Open Database"}, "ground_state": {"method": "r²SCAN", "program": "our DFT code", "energy_above_hull_meV_per_atom": 12, "magnetic_order": "antiferromagnetic"}, "notes_on_the_results": {"notes": ["The remaining notes are on the crystal's structure and ground state.", "Another structure of this formula, one built by analogy with a form of CaIrIn₄, in space group Pmma, lies 7 meV per atom below the crystal.", "Spin–orbit coupling takes the ground state's density of states at the Fermi level from 0.50 to 0.66 per eV per atom. So large a change may come from a sharp peak, and is then unreliable."]}, "run_times": {"this_property": ["Our DFT code, r²SCAN single point with Bader charges (24 atoms, 200 k-points, spin-polarised): 2.5 min on 16 vCPUs (AMD EPYC)."]}}